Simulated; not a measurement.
{"formula": "CaAu2P4", "space_group": "Fddd", "property": "electric field gradients and quadrupole couplings", "method": {"name": "r²SCAN", "program": "dft", "known_error": "These runs use's own PAW data, which differ from the ground state's."}, "notes": ["The gradients are for atoms at rest. Vzz is the tensor's principal value of largest size. A coupling is the size of eQVzz/h, for the isotope's tabulated quadrupole moment Q (Stone, IAEA, INDC(NDS)-0833, 2021).", "Spin–orbit coupling is left out, which can move the gradients at and beside Au. In our tests it moved some heavy elements' by next to nothing, and Bi's in Bi₂Se₃ by over half.", "The remaining notes are on the crystal's structure and ground state.", "The ground state's two gaps alone don't show whether spin–orbit coupling has inverted the bands."], "caution": "Some of these results are doubtful; see the notes after them.", "values": {"sites": {"Ca": {"Vzz_1e21_V_per_m2": -2.01, "asymmetry": 0.34, "isotope": "43Ca", "quadrupole_coupling_size_MHz": 1.98, "highest_NQR_line_MHz": 0.419}, "Au": {"Vzz_1e21_V_per_m2": -76.3, "asymmetry": 0.2, "Vzz_axis": "towards a neighbouring P", "isotope": "197Au", "quadrupole_coupling_size_MHz": 1009, "highest_NQR_line_MHz": 508}, "P": {"Vzz_1e21_V_per_m2": -8.26, "asymmetry": 0.69}}}, "structure": {"origin_choice": 2, "cell": {"a": 5.674, "b": 9.625, "c": 22.128}, "sites": [["Ca", "8a", 0.125, 0.125, 0.125], ["Au", "16g", 0.125, 0.125, 0.3035], ["P", "32h", 0.0437, 0.0196, 0.5482]], "relaxed_in": "r²SCAN", "starting_structure": "a guess, made by putting other elements into another crystal's structure, and relaxing or resizing it with learned potentials"}, "ground_state": {"method": "r²SCAN", "program": "dft", "energy_above_hull_meV_per_atom": 75, "magnetic_order": "none"}, "notes_on_the_results": {"notes": ["By Löwdin's projections in the DFT code, Au's d orbitals hold 9.64 electrons, and dxy + dx²−y² − (dxz + dyz)/2 − dz² is +0.22, with z along the axis of Vzz. These counts move charge from anions to cations, so they compare only between sites with like neighbours, and to about 0.03 electron. A positive imbalance makes Vzz more positive, but uneven p orbitals, which aren't counted, often outweigh it.", "The gradient at Au is less sure than the known error says. Those of linear gold(I) were 11 to 38% too small, and those of square-planar gold(III) up to 1.9 mm/s off, most of all where the measured one is near zero.", "At Ca and P, a coarser mesh of k-points may change the gradient by up to a quarter, or by 0.04 × 10²¹ V/m² where it is small.", "The remaining notes are on the crystal's structure and ground state.", "The ground state's bands, in r²SCAN, touch or overlap only slightly, and that functional can close a real gap."]}, "run_times": {"this_property": ["r²SCAN single point with electric field gradients (14 atoms, 648 k-points): 1.9 min on 4 vCPUs (Intel Xeon).", "r²SCAN single point with electric field gradients on a coarser k-mesh as a check (14 atoms, 300 k-points): 19 s on 4 vCPUs (Intel Xeon).", "r²SCAN single point (14 atoms, 300 k-points): 15 s on 16 vCPUs (AMD EPYC).", "Together these used 13 vCPU-minutes."]}}